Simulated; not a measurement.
{"formula": "IrZn2Ge", "space_group": "P6_3/mmc", "property": "relaxed structure and formation energy", "method": {"name": "r²SCAN", "program": "our DFT code", "known_error": "On alloys and other crystals with few anions or none in our tests, it missed measured formation enthalpies by 0.05 eV per atom and volumes by 1.5% on average. Its competing phases and elements may have used any of our builds. Put on one zero, their energies agreed within 0.13 meV per atom in nine of ten, but about one magnetic run in fifty ended in another state."}, "notes": ["A learned potential took the relaxation's first steps, and DFT finished it. No distortion of lower symmetry was looked for, except any that an order of spins or orbitals brings, so the crystal may be unstable against one.", "The values with spin–orbit coupling rest on a further run, with no atom moved. All the others leave it out. In our tests on six compounds, our DFT code and VASP differed by 0.01 eV per atom on average in the coupling's effect on the formation energy.", "The hull is built from a list of measured and predicted phases of these elements, in the same method. Most of those were relaxed by a learned potential and then loosely by DFT, which in a few left the potential's cell as it was.", "In our tests the cohesive energies of 22 transition metals missed by 0.4 eV per atom on average, and a compound carries its elements' errors in proportion.", "The states at the Fermi level are averaged over about 0.1 eV.", "The formation energy is relative to fcc Ir, hcp Zn and diamond Ge.", "Our list of phases has no other structure of this formula, so none was compared."], "values": {"formation_energy_eV_per_atom": -0.276, "energy_above_hull_meV_per_atom": 0, "cohesive_energy_eV_per_atom": 3.76, "band_gap_eV": 0.0, "states_at_fermi_level_per_eV_per_atom": 0.17, "unenhanced_sommerfeld_coefficient_mJ_per_K2_per_mol_of_atoms": 0.4, "density_g_per_cm3": 10.66, "volume_Å3_per_atom": 15.41, "magnetic_order": "none", "formation_energy_with_spin_orbit_eV_per_atom": -0.264, "band_gap_with_spin_orbit_eV": 0.0, "states_at_fermi_level_with_spin_orbit_per_eV_per_atom": 0.18, "dimensions_of_bonding": 3, "is_polar": false, "nearest_neighbours_Å": {"Ir–Ge": 2.4, "Ir–Zn": 2.64}, "neighbours": {"Ir": "3 Ge at 2.40 Å and 8 Zn (2 at 2.64 and 6 at 2.82 Å)", "Zn": "4 Ir (1 at 2.64 and 3 at 2.82 Å), 4 Zn (3 at 2.66 and 1 at 2.97 Å) and 3 Ge at 2.82 Å", "Ge": "3 Ir at 2.40 Å and 6 Zn at 2.82 Å"}, "lowest_mixture_of_other_formulas": [{"formula": "Ir2Zn11", "space_group": "I-43m", "share_of_atoms": 0.591, "formation_energy_eV_per_atom": -0.225, "structure_is_from": "the Materials Project"}, {"formula": "Ir4Ge5", "space_group": "P-4c2", "share_of_atoms": 0.358, "formation_energy_eV_per_atom": -0.355, "structure_is_from": "the Materials Project"}, {"formula": "Ge", "share_of_atoms": 0.051}], "energy_above_that_mixture_meV_per_atom": -16}, "structure": {"cell": {"a": 4.154, "c": 8.251}, "sites": [["Ir", "2c", "1/3", "2/3", 0.25], ["Zn", "4f", "1/3", "2/3", 0.5701], ["Ge", "2b", 0, 0, 0.25]], "relaxed_in": "r²SCAN", "before_relaxation": {"source": "a calculated one from the Alexandria database", "space_group": "P6_3/mmc", "cell": {"a": 4.199, "c": 8.343}, "sites": [["Ir", "2c", "1/3", "2/3", 0.25], ["Zn", "4f", "1/3", "2/3", 0.5698], ["Ge", "2b", 0, 0, 0.25]]}}, "notes_on_the_results": {"notes": ["The relaxed crystal is itself among the listed phases, one from Alexandria.", "No lower state came from starting with parallel spins."]}, "run_times": {"relaxation_and_ground_state": ["The learned potential PET-MAD, first guess at the structure, which DFT may not use (8 atoms): 15 s on 4 vCPUs (AMD EPYC).", "Our DFT code, r²SCAN single point, 5 runs (8 atoms): from 7 s (405 k-points, light settings) to 13 s (864 k-points) on 4 vCPUs (AMD EPYC), summing to 51 s.", "Our DFT code, r²SCAN relaxation (8 atoms, 405 k-points, 6 steps): 16 s on 4 vCPUs (AMD EPYC).", "Our DFT code, r²SCAN single point with band energies (8 atoms, 500 k-points, bands at 158 k-points): 22 s on 4 vCPUs (AMD EPYC).", "Our DFT code, r²SCAN single point with density of states (8 atoms, 196 k-points, 1,568-point k-mesh for the density of states): 16 s on 4 vCPUs (AMD EPYC).", "Our DFT code, r²SCAN+SOC single point with density of states (8 atoms, 196 k-points, 1,568-point k-mesh for the density of states): 14 s on 16 vCPUs (AMD EPYC).", "Together these used 12 vCPU-minutes."]}}